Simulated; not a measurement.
{"formula": "Sc2O3", "space_group": "Ia-3", "property": "point defect", "of": {"defect": "Zr on Sc's site", "site": ["Sc", "8a", 0, 0, 0]}, "method": {"name": "HSE06 supercell at one k-point, with the atoms relaxed from where r²SCAN left them after a search in PBEsol, and corrected for its size, with r²SCAN's changes of energy in a larger supercell of 160 atoms", "program": "VASP 6.6.1, with our DFT code for the band gap and the permittivities, and pydefect 0.10.1 for the correction", "known_error": "Twenty donors' levels were 0.13 eV from measured ones on average, but the eight deeper than 0.1 eV were 0.3 off and the worst 1.2; those tests had no larger supercell and no relaxation in the hybrid."}, "notes": ["Where Zr has a partly filled d or f shell, its levels are less sure, since its starting structures and spins are r²SCAN's, and a hybrid too can misplace such a shell.", "Only the nearest neighbours are listed, so longer bonds may be left out. An element's sites are numbered in the order in which the structure lists them.", "The remaining notes are on the crystal's structure and ground state.", "The gap in r²SCAN is typically 20 to 30% too narrow, by our tests."], "caution": "Some of these results are doubtful; see the notes after them.", "values": {"host_band_gap_eV": 5.72, "stable_charges": [1, 0, -1], "transition_levels": [{"charges": "+1/0", "above_valence_band_eV": 5.09, "below_conduction_band_eV": 0.62}, {"charges": "0/-1", "above_valence_band_eV": 5.27, "below_conduction_band_eV": 0.44}], "capture_of_a_carrier": {"charge_before": 0, "captures": "hole", "zero_phonon_line_eV": 5.09, "relaxation_energy_eV": 1.09, "mean_phonon_energy_meV": 64, "huang_rhys_factor": 16.9, "classical_barrier_to_nonradiative_capture_eV": 3.68, "emission_peak_if_radiative_eV": 4.0, "emission_width_at_300_K_eV": 0.68}}, "structure": {"cell": {"a": 9.836}, "sites": [["Sc", "8a", 0, 0, 0], ["Sc", "24d", 0.2859, 0, 0.25], ["O", "48e", 0.0955, 0.1415, 0.6312]], "relaxed_in": "r²SCAN", "starting_structure": "a measured one from the Crystallography Open Database"}, "ground_state": {"method": "r²SCAN", "program": "our DFT code", "energy_above_hull_meV_per_atom": 0, "magnetic_order": "none"}, "notes_on_the_results": {"notes": ["Charges from +1 to −1 were calculated, in a supercell of 80 atoms whose images lie 9.8 Å apart. There, at one mean-value k-point, away from Γ, VASP relaxed 20 defect structures with PBEsol, and then, with r²SCAN, the best at each charge that the defect held. A relaxation stops, often at its first step in the second functional, once it is predicted to gain under 4 meV more in the first or 8 meV in the second, and that gain is counted. One that runs out of steps may have up to 50 meV left. The size correction (after Kumagai and Oba) uses a static permittivity of 15.6. Each of two sites of Sc had its own search through the charges. The numbers here are for the site Sc1, on which the defect costs least in r²SCAN, to within 0.05 eV, at a charge of 0.", "VASP then relaxed the perfect cell and four of the defect's structures in HSE06, on the same lattice. The perfect cell's atoms moved by up to 0.01 Å, which gained 0.01 eV, and the defect's structures were given the same moves beforehand. The valence-band top is the perfect cell's highest level, moved by r²SCAN's step from its k-point to the true top. The gap of 5.72 eV is HSE06's by our DFT code on r²SCAN's structure, plus the 0.02 eV by which relaxing widened it at the cell's k-point.", "With r²SCAN, VASP also relaxed the states that are stable or nearly so in a larger supercell, of 160 atoms whose images lie 13.9 Å apart, and corrected them likewise. That changed their energies by +0.01 eV at +1, −0.01 eV at 0 and −0.02 eV at −1. HSE06 wasn't run in that cell, and its energies at those charges are given the same changes.", "As the Fermi level rises through the gap, the defect's charge goes from +1 to 0, then −1. (+1/0) lies 5.09 eV above the valence-band top and 0.62 eV below the conduction-band bottom. (0/−1) lies 5.27 eV above the valence-band top and 0.44 eV below the conduction-band bottom.", "Counting from the valence-band top, the study from r²SCAN's energies, in HSE06's gap of 5.70 eV on r²SCAN's structure, has (+1/0) at 4.91 eV; (0/−1) unsettled at 5.12 eV. That study's energy at a charge of 0 isn't plain r²SCAN's, whose self-interaction tends to spread a carrier. The trapped electron's energy is taken from its orbital, as calculated in the same structure without that carrier.", "At a charge of +1, it has 6 O at 2.09 Å, where Sc had 6 O at 2.12 Å. At a charge of 0, with one unpaired electron and 62% of the atoms' spin on one Zr, it has 6 O at 2.12 to 2.18 Å, where Sc had 6 O at 2.12 Å. At a charge of −1, it has 6 O at 2.09 to 2.23 Å, where Sc had 6 O at 2.12 Å, and lies 0.3 Å off the site.", "The defect's own relaxation in HSE06 gained 0.00 eV at +1, 0.01 eV at 0 and 0.01 eV at −1. With self-interaction taken out, the study in r²SCAN traps an electron 0.78 eV from the conduction-band bottom, at a charge of 0. Methods can differ by half an eV or more on such a carrier, even on one structure.", "At a charge of 0 the defect can capture a hole from the valence-band top, which frees 5.09 eV. The atoms then move, by 2.0 amu^½ Å in mass-weighted distance, and give 1.09 eV to phonons, so the emission peaks at 4.00 eV. Of that relaxation, 0.35 eV is the correction for the cell's size, mostly for the ions' polarisation beyond it. The motion and its forces are only those within the cell. By the forces that set off that motion, the phonons' mean energy is 64 meV, and so the Huang–Rhys factor is 17. That makes the band 0.62 eV wide at half its height in the cold, and 0.68 eV at 300 K. The two states' parabolas cross 3.7 eV up, which is the classical barrier to capture without light. Any error in HSE06's gap passes into these energies. Stiff modes rule the phonons' mean energy, so the Huang–Rhys factor is a lower bound. In our one test, HSE06 put the emission of C in GaN 0.6 eV too low.", "The levels on the other site are only for information, and are from r²SCAN's energies in the first supercell, counted from HSE06's valence-band top. On Sc2 it costs 0.15 eV less in mid-gap, and has (+1/−1) at 5.09 eV.", "The charge 0 is stable by only 0.09 eV, which is within this method's error, so it may not be stable at all. HSE06 often makes so wide a gap too narrow, by a few tenths of an eV or, in the widest, by over 2 eV, so levels may lie further from one edge or both than is given, and one just inside the true gap may be missed.", "The remaining notes are on the crystal's structure and ground state.", "Only estimates put some other structures of this formula higher, so one may still be lower. They rest partly on a stored DFT result in ABINIT's r²SCAN, shifted by a fit to the scale of our DFT code's r²SCAN, and partly on a structure that a learned potential relaxed, and DFT didn't."]}, "run_times": {"this_property": ["Our DFT code, r²SCAN single point (40 atoms, 3×3×3 k-mesh): 9 s on 4 vCPUs (AMD EPYC).", "Our DFT code, HSE06 single point with band energies (40 atoms, 3×3×3 k-mesh, bands at 3 k-points): 2.1 min on 16 vCPUs (AMD EPYC).", "Our DFT code, r²SCAN single point with band energies (40 atoms, 4×4×4 k-mesh, bands at 4 k-points): 6 s on 16 vCPUs (AMD EPYC).", "Our DFT code, r²SCAN DFPT Γ-point phonons, permittivity and Born charges with their ground state (40 atoms, 3×3×3 k-mesh, further k-points of its own for the field's response): 77 s on 16 vCPUs (AMD EPYC).", "pydefect, finite-size charge corrections, 39 runs: 2 to 5 s each on 4 vCPUs, summing to 98 s.", "Its runs, timed or not, include those on the perfect crystal, and the semilocal search for the defect's structures."]}}